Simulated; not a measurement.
{"formula": "CaLaRhGa", "space_group": "Amm2", "property": "Bader charges", "method": {"name": "r²SCAN, with Bader's analysis of the density", "program": "our DFT code", "known_error": "In our tests on over 100 crystals, our DFT code's and VASP's mean charges of an element differed by 0.01 e in the median, and by about 0.3 e at most, in perchlorates, where our DFT code's match a calculation with all the electrons."}, "notes": ["A Bader charge is not an oxidation state: in a salt it's usually smaller, and in an alloy it also counts how the atoms share the space.", "Our own script averages the atoms' charges, and gives any maximum of the density on a bond between two like atoms of a non-metal or metalloid to those atoms.", "Electrons between the atoms, as in an electride, count as an atom's unless the density has a maximum there."], "values": {"mean_charges_e": {"Ca": 1.31, "La": 1.22, "Rh": -1.58, "Ga": -0.95}, "mean_basin_volumes_Å3": {"Ca": 15.4, "La": 25.1, "Rh": 29.9, "Ga": 29.1}}, "structure": {"cell": {"a": 3.957, "b": 4.21, "c": 11.946}, "sites": [["Ca", "2a", 0, 0, 0], ["La", "2b", 0.5, 0, 0.2825], ["Rh", "2a", 0, 0, 0.7245], ["Ga", "2b", 0.5, 0, 0.5827]], "relaxed_in": "r²SCAN", "starting_structure": "a calculated one from the Alexandria database"}, "ground_state": {"method": "r²SCAN", "program": "our DFT code", "energy_above_hull_meV_per_atom": 37, "magnetic_order": "none"}, "run_times": {"this_property": ["Our DFT code, r²SCAN single point with Bader charges (4 atoms, 2,160 k-points): 59 s on 4 vCPUs (AMD EPYC)."]}}